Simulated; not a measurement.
{"material": "amorphous Al₀.₇Y₀.₃O₁.₅ on 3C-SiC", "family": "amorphous insulators on silicon, germanium and other cubic channels", "design": {"channel": "3C-SiC", "host": "Al", "guest": "Y", "share": 0.3, "nitrogen": 0}, "what": "one periodic stack of amorphous Al₀.₇Y₀.₃O₁.₅ and 3C-SiC(001), with two interfaces", "formula": "Al25Y11C60O74Si70", "method": "A stack is periodic, with two abrupt interfaces on 3C-SiC(001), and has no native oxide, interlayer, hydrogen or fixed charge. Both of the channel's faces end in Si. The insulator has just enough extra anions to take the electrons of the faces' cut bonds. The insulator was melted and quenched between the faces by the learned potential PET-MAD, with every mass set to 25 u, under restraints that keep the channel whole, its back bonds free of anions, the anions apart and the film unpolarised. Then r²SCAN relaxed it for up to about eight steps at one k-point, with the channel's inner planes held, and lined up the two sides by the potentials at their atoms. The insulator's edges are medians over 6 cells of the glass alone, which PET-MAD quenched and r²SCAN relaxed. They are from PBE0 with 1/ε∞ of exact exchange, in one snapshot of PET-MAD's zero-point and 300 K vibrations. The channel's edges are HSE06's at r²SCAN's lattice, with the valence edge raised as spin–orbit coupling raises r²SCAN's. The code is our DFT code, but for the channel's lattice and spin–orbit shift and the glass's ε∞, which are VASP's.", "check_against_measurements": {"summary": "This method failed its check, against internal photoemission from one group on 12 channels and photoemission from seven groups on silicon. Between channels, a change in the insulator's conduction edge over the channel's valence edge was 0.68 eV off (root mean square), where 0.5 was allowed and predicting no change gives 0.70. A change of insulator was 0.69 eV off for electrons, against 0.64, and 0.87 for holes, against 0.92. Without silica, both were about twice as far off as predicting no change. Against internal photoemission, the conduction edges of insulators other than silica lay 0.5 eV too low on silicon, on average, and 0.5 eV too high on germanium. Barriers for holes were 0.7 eV too high on average, and Al₂O₃'s and HfO₂'s on silicon 0.9 to 2.3 eV too high. Nine of the alloy channels weren't compared, SiGe among them. The channel's gap, which the barrier for electrons subtracts, is unchecked, as are the density, the permittivity and the bonds.", "properties": {}}, "caveats": ["The potential feels no long-range field, and it sets where the ions near the interface end up, and so the interface's dipole. Melting eight pairs again in r²SCAN moved their mean barriers by up to 0.7 eV, and the standard errors leave that out.", "A stack has a gap if r²SCAN gives it over 0.3 eV at its one k-point. The others are averaged in, and the mean is unsound if they are the majority.", "By our own rule, a cell is partly crystallised if its cations' strongest Bragg peak is over half a perfect crystal's. Glassy ones have 0.15 to 0.4 of it, and some lie between.", "The hybrid's gaps of these glasses can miss those of real films by about 2 eV either way. Silica's is 9.9 eV against a measured 8.9 (Afanas'ev and Stesmans, 2000)."], "this_stack": {"electron_barrier_ev": 2.473, "hole_barrier_ev": 1.885, "r2scan_gap_at_one_k_point_ev": 2.397}, "mean_of_all_stacks": {"electron_barrier_ev": 2.552, "hole_barrier_ev": 1.806, "percent_with_a_gap": 100.0}, "partly_crystallised": false, "strongest_bragg_peak_of_the_cations": 0.212, "mean_atom_of_the_channel_faces": {"bonds_to_insulator_anions": 2.05, "bonds_to_insulator_cations": 0.05, "bonds_along_the_face": 0.0, "share_with_under_four_bonds": 0.0}, "largest_force_left_ev_angstrom": 0.067, "quench_ps": 13.8, "structure_from_learned_potential": {"lattice_angstrom": [[8.708, 4.354, 0.0], [-4.354, 8.708, 0.0], [0.0, 0.0, 29.935]], "sites_fractional": [["Si", 0.9829, 0.9928, 0.4316], ["Si", 0.2636, 0.1055, 0.4412], ["Si", 0.201, 0.4004, 0.4348], ["Si", 0.5036, 0.5057, 0.4357], ["Si", 0.38, 0.8163, 0.4507], ["Si", 0.7055, 0.8994, 0.4347], ["Si", 0.6305, 0.2061, 0.4407], ["Si", 0.9143, 0.3048, 0.4338], ["Si", 0.7977, 0.5988, 0.435], ["Si", 0.0875, 0.6943, 0.4348], ["C", 0.2464, 0.2495, 0.4002], ["C", 0.3438, 0.9572, 0.4067], ["C", 0.4461, 0.6595, 0.4049], ["C", 0.5542, 0.3484, 0.4028], ["C", 0.6537, 0.0536, 0.4014], ["C", 0.7495, 0.749, 0.3994], ["C", 0.8527, 0.4512, 0.3992], ["C", 0.9506, 0.1503, 0.3983], ["C", 0.0435, 0.8453, 0.3985], ["C", 0.1482, 0.5485, 0.3997], ["Si", 0.1003, 0.1997, 0.3623], ["Si", 0.1997, 0.9001, 0.365], ["Si", 0.3009, 0.6033, 0.3651], ["Si", 0.4021, 0.2976, 0.3649], ["Si", 0.4972, 0.0026, 0.3667], ["Si", 0.5954, 0.7021, 0.365], ["Si", 0.7007, 0.3999, 0.3637], ["Si", 0.799, 0.101, 0.3627], ["Si", 0.8968, 0.7977, 0.3621], ["Si", 0.0005, 0.5, 0.3626], ["C", 0.15, 0.05, 0.3273], ["C", 0.45, 0.15, 0.3273], ["C", 0.35, 0.45, 0.3273], ["C", 0.65, 0.55, 0.3273], ["C", 0.55, 0.85, 0.3273], ["C", 0.85, 0.95, 0.3273], ["C", 0.75, 0.25, 0.3273], ["C", 0.05, 0.35, 0.3273], ["C", 0.95, 0.65, 0.3273], ["C", 0.25, 0.75, 0.3273], ["Si", 0.0, 0.0, 0.2909], ["Si", 0.3, 0.1, 0.2909], ["Si", 0.2, 0.4, 0.2909], ["Si", 0.5, 0.5, 0.2909], ["Si", 0.4, 0.8, 0.2909], ["Si", 0.7, 0.9, 0.2909], ["Si", 0.6, 0.2, 0.2909], ["Si", 0.9, 0.3, 0.2909], ["Si", 0.8, 0.6, 0.2909], ["Si", 0.1, 0.7, 0.2909], ["C", 0.25, 0.25, 0.2545], ["C", 0.35, 0.95, 0.2545], ["C", 0.45, 0.65, 0.2545], ["C", 0.55, 0.35, 0.2545], ["C", 0.65, 0.05, 0.2545], ["C", 0.75, 0.75, 0.2545], ["C", 0.85, 0.45, 0.2545], ["C", 0.95, 0.15, 0.2545], ["C", 0.05, 0.85, 0.2545], ["C", 0.15, 0.55, 0.2545], ["Si", 0.1, 0.2, 0.2182], ["Si", 0.2, 0.9, 0.2182], ["Si", 0.3, 0.6, 0.2182], ["Si", 0.4, 0.3, 0.2182], ["Si", 0.5, 1.0, 0.2182], ["Si", 0.6, 0.7, 0.2182], ["Si", 0.7, 0.4, 0.2182], ["Si", 0.8, 0.1, 0.2182], ["Si", 0.9, 0.8, 0.2182], ["Si", 1.0, 0.5, 0.2182], ["C", 0.15, 0.05, 0.1818], ["C", 0.45, 0.15, 0.1818], ["C", 0.35, 0.45, 0.1818], ["C", 0.65, 0.55, 0.1818], ["C", 0.55, 0.85, 0.1818], ["C", 0.85, 0.95, 0.1818], ["C", 0.75, 0.25, 0.1818], ["C", 0.05, 0.35, 0.1818], ["C", 0.95, 0.65, 0.1818], ["C", 0.25, 0.75, 0.1818], ["Si", 0.0, 0.0, 0.1455], ["Si", 0.3, 0.1, 0.1455], ["Si", 0.2, 0.4, 0.1455], ["Si", 0.5, 0.5, 0.1455], ["Si", 0.4, 0.8, 0.1455], ["Si", 0.7, 0.9, 0.1455], ["Si", 0.6, 0.2, 0.1455], ["Si", 0.9, 0.3, 0.1455], ["Si", 0.8, 0.6, 0.1455], ["Si", 0.1, 0.7, 0.1455], ["C", 0.25, 0.25, 0.1091], ["C", 0.35, 0.95, 0.1091], ["C", 0.45, 0.65, 0.1091], ["C", 0.55, 0.35, 0.1091], ["C", 0.65, 0.05, 0.1091], ["C", 0.75, 0.75, 0.1091], ["C", 0.85, 0.45, 0.1091], ["C", 0.95, 0.15, 0.1091], ["C", 0.05, 0.85, 0.1091], ["C", 0.15, 0.55, 0.1091], ["Si", 0.1038, 0.2022, 0.0716], ["Si", 0.1998, 0.9019, 0.0751], ["Si", 0.2994, 0.5994, 0.0741], ["Si", 0.3992, 0.3036, 0.0706], ["Si", 0.4981, 0.0043, 0.0744], ["Si", 0.6019, 0.6963, 0.0746], ["Si", 0.7012, 0.4002, 0.071], ["Si", 0.8014, 0.1004, 0.075], ["Si", 0.8996, 0.7964, 0.0747], ["Si", 0.998, 0.4976, 0.0706], ["C", 0.1547, 0.0482, 0.0377], ["C", 0.449, 0.1526, 0.0327], ["C", 0.3515, 0.4576, 0.0342], ["C", 0.6525, 0.5525, 0.0329], ["C", 0.5498, 0.8499, 0.0426], ["C", 0.8528, 0.9495, 0.0414], ["C", 0.7543, 0.2448, 0.0359], ["C", 0.0558, 0.3488, 0.0312], ["C", 0.9423, 0.6504, 0.0353], ["C", 0.2462, 0.7513, 0.041], ["Si", 0.0039, 0.9892, 0.0054], ["Si", 0.2995, 0.0772, 0.9972], ["Si", 0.2001, 0.4331, 0.9944], ["Si", 0.4949, 0.5282, 0.9982], ["Si", 0.399, 0.8004, 0.0095], ["Si", 0.7003, 0.8987, 0.0107], ["Si", 0.6123, 0.1806, 0.0009], ["Si", 0.9106, 0.2697, 0.9976], ["Si", 0.792, 0.6267, 0.9941], ["Si", 0.0959, 0.7118, 0.0051], ["O", 0.0389, 0.5258, 0.8709], ["O", 0.2118, 0.7991, 0.8711], ["O", 0.5351, 0.4624, 0.9496], ["Al", 0.1018, 0.7783, 0.6129], ["Y", 0.5439, 0.9839, 0.5346], ["Y", 0.4092, 0.3232, 0.5283], ["O", 0.6853, 0.7622, 0.5676], ["O", 0.9862, 0.907, 0.5814], ["Al", 0.3348, 0.1217, 0.8978], ["Al", 0.6985, 0.0234, 0.6509], ["Y", 0.4703, 0.163, 0.7189], ["O", 0.1811, 0.62, 0.6473], ["O", 0.3664, 0.8964, 0.5003], ["O", 0.8002, 0.1554, 0.6256], ["O", 0.3531, 0.4447, 0.4617], ["O", 0.36, 0.9302, 0.9805], ["O", 0.466, 0.9924, 0.8993], ["O", 0.2222, 0.7367, 0.4637], ["O", 0.2545, 0.1595, 0.758], ["Al", 0.765, 0.7384, 0.695], ["Al", 0.045, 0.4722, 0.813], ["O", 0.858, 0.583, 0.6879], ["O", 0.6532, 0.5481, 0.4619], ["Al", 0.4241, 0.7988, 0.7548], ["Al", 0.7873, 0.9535, 0.8446], ["Al", 0.324, 0.6123, 0.5706], ["O", 0.2877, 0.1765, 0.4894], ["O", 0.4429, 0.6752, 0.9778], ["O", 0.7014, 0.4672, 0.5969], ["O", 0.7818, 0.8594, 0.6488], ["O", 0.7891, 0.5744, 0.9425], ["O", 0.8558, 0.8413, 0.7353], ["Al", 0.6027, 0.6008, 0.5756], ["Al", 0.111, 0.9287, 0.8466], ["Al", 0.2466, 0.5748, 0.701], ["O", 0.5678, 0.2216, 0.573], ["O", 0.78, 0.2587, 0.463], ["O", 0.615, 0.2359, 0.9492], ["Al", 0.4547, 0.4406, 0.6466], ["Al", 0.6118, 0.0745, 0.9185], ["O", 0.115, 0.182, 0.5795], ["O", 0.5674, 0.2988, 0.6575], ["O", 0.3618, 0.0697, 0.5683], ["O", 0.1148, 0.031, 0.4628], ["O", 0.3564, 0.5707, 0.8811], ["Y", 0.829, 0.6317, 0.8661], ["O", 0.8999, 0.566, 0.7923], ["O", 0.3744, 0.8955, 0.8027], ["O", 0.5827, 0.8573, 0.4682], ["Al", 0.7108, 0.4055, 0.9297], ["O", 0.7462, 0.7806, 0.9779], ["O", 0.2123, 0.4753, 0.5572], ["O", 0.8619, 0.3468, 0.9548], ["O", 0.6888, 0.076, 0.7068], ["Y", 0.6552, 0.2547, 0.8252], ["O", 0.9563, 0.6647, 0.6102], ["Al", 0.3944, 0.4208, 0.9102], ["O", 0.4903, 0.1558, 0.7951], ["O", 0.7329, 0.0939, 0.8785], ["O", 0.1271, 0.9024, 0.6559], ["Y", 0.0544, 0.7409, 0.7571], ["Y", 0.183, 0.9961, 0.5368], ["O", 0.0161, 0.3067, 0.7908], ["O", 0.0392, 0.3713, 0.6393], ["Al", 0.0071, 0.5449, 0.6532], ["O", 0.6036, 0.6805, 0.7107], ["O", 0.6504, 0.0232, 0.9778], ["O", 0.9594, 0.1354, 0.7212], ["Y", 0.8751, 0.4092, 0.7353], ["Y", 0.4551, 0.7774, 0.8575], ["O", 0.403, 0.4773, 0.7046], ["O", 0.2257, 0.0777, 0.853], ["O", 0.6808, 0.8067, 0.8555], ["O", 0.4577, 0.9368, 0.7194], ["Al", 0.6884, 0.2948, 0.6095], ["O", 0.1736, 0.5991, 0.8041], ["O", 0.5488, 0.1668, 0.4855], ["O", 0.0563, 0.3527, 0.4614], ["O", 0.4838, 0.654, 0.7872], ["O", 0.9425, 0.8698, 0.859], ["O", 0.942, 0.648, 0.4619], ["O", 0.2675, 0.3826, 0.9492], ["O", 0.6534, 0.4014, 0.7596], ["Al", 0.8412, 0.7974, 0.5943], ["O", 0.3303, 0.1123, 0.6624], ["O", 0.2529, 0.133, 0.9498], ["O", 0.9545, 0.1193, 0.9768], ["O", 0.8477, 0.9493, 0.4621], ["Al", 0.162, 0.3497, 0.5955], ["O", 0.0808, 0.9664, 0.7884], ["Y", 0.3542, 0.8888, 0.6579], ["Al", 0.823, 0.0209, 0.7409], ["Al", 0.0791, 0.1448, 0.766], ["O", 0.1383, 0.5808, 0.9757], ["O", 0.7082, 0.4296, 0.8718], ["Al", 0.1921, 0.6233, 0.863], ["O", 0.3443, 0.334, 0.6126], ["O", 0.4561, 0.6032, 0.6185], ["O", 0.0505, 0.8513, 0.9779], ["O", 0.276, 0.7372, 0.7247], ["O", 0.7867, 0.0624, 0.7966], ["O", 0.0853, 0.5221, 0.7202], ["O", 0.4696, 0.5591, 0.5373], ["Al", 0.4334, 0.1594, 0.6145], ["Al", 0.5461, 0.5438, 0.7443], ["O", 0.2511, 0.7795, 0.5789], ["Y", 0.0243, 0.1034, 0.6395], ["Al", 0.3337, 0.0714, 0.8022], ["O", 0.4332, 0.2681, 0.8826], ["O", 0.5438, 0.9996, 0.6238]]}, "structure_after_r2scan": {"lattice_angstrom": [[8.708, 4.354, 0.0], [-4.354, 8.708, 0.0], [0.0, 0.0, 29.935]], "sites_fractional": [["Si", 0.9833, 0.9921, 0.4309], ["Si", 0.2646, 0.1043, 0.441], ["Si", 0.2011, 0.3992, 0.4343], ["Si", 0.5034, 0.5049, 0.435], ["Si", 0.3825, 0.817, 0.4491], ["Si", 0.7045, 0.8985, 0.4331], ["Si", 0.6291, 0.2041, 0.4392], ["Si", 0.9133, 0.3037, 0.4328], ["Si", 0.7988, 0.5986, 0.4338], ["Si", 0.0888, 0.6941, 0.4336], ["C", 0.2469, 0.2486, 0.3997], ["C", 0.3443, 0.9576, 0.4058], ["C", 0.4463, 0.6586, 0.4041], ["C", 0.5536, 0.3476, 0.4021], ["C", 0.6534, 0.0528, 0.4002], ["C", 0.7499, 0.7484, 0.3984], ["C", 0.8527, 0.4506, 0.3984], ["C", 0.9509, 0.1494, 0.3977], ["C", 0.0439, 0.8453, 0.3977], ["C", 0.1487, 0.5476, 0.399], ["Si", 0.1006, 0.1994, 0.3624], ["Si", 0.2001, 0.9005, 0.365], ["Si", 0.3012, 0.6029, 0.3651], ["Si", 0.4016, 0.2973, 0.3648], ["Si", 0.4968, 0.0024, 0.3664], ["Si", 0.5954, 0.7014, 0.3648], ["Si", 0.7004, 0.3995, 0.3637], ["Si", 0.7992, 0.1008, 0.3626], ["Si", 0.8973, 0.7977, 0.362], ["Si", 0.0008, 0.4998, 0.3626], ["C", 0.15, 0.05, 0.3273], ["C", 0.45, 0.15, 0.3273], ["C", 0.35, 0.45, 0.3273], ["C", 0.65, 0.55, 0.3273], ["C", 0.55, 0.85, 0.3273], ["C", 0.85, 0.95, 0.3273], ["C", 0.75, 0.25, 0.3273], ["C", 0.05, 0.35, 0.3273], ["C", 0.95, 0.65, 0.3273], ["C", 0.25, 0.75, 0.3273], ["Si", 0.0, 0.0, 0.2909], ["Si", 0.3, 0.1, 0.2909], ["Si", 0.2, 0.4, 0.2909], ["Si", 0.5, 0.5, 0.2909], ["Si", 0.4, 0.8, 0.2909], ["Si", 0.7, 0.9, 0.2909], ["Si", 0.6, 0.2, 0.2909], ["Si", 0.9, 0.3, 0.2909], ["Si", 0.8, 0.6, 0.2909], ["Si", 0.1, 0.7, 0.2909], ["C", 0.25, 0.25, 0.2545], ["C", 0.35, 0.95, 0.2545], ["C", 0.45, 0.65, 0.2545], ["C", 0.55, 0.35, 0.2545], ["C", 0.65, 0.05, 0.2545], ["C", 0.75, 0.75, 0.2545], ["C", 0.85, 0.45, 0.2545], ["C", 0.95, 0.15, 0.2545], ["C", 0.05, 0.85, 0.2545], ["C", 0.15, 0.55, 0.2545], ["Si", 0.1, 0.2, 0.2182], ["Si", 0.2, 0.9, 0.2182], ["Si", 0.3, 0.6, 0.2182], ["Si", 0.4, 0.3, 0.2182], ["Si", 0.5, 1.0, 0.2182], ["Si", 0.6, 0.7, 0.2182], ["Si", 0.7, 0.4, 0.2182], ["Si", 0.8, 0.1, 0.2182], ["Si", 0.9, 0.8, 0.2182], ["Si", 1.0, 0.5, 0.2182], ["C", 0.15, 0.05, 0.1818], ["C", 0.45, 0.15, 0.1818], ["C", 0.35, 0.45, 0.1818], ["C", 0.65, 0.55, 0.1818], ["C", 0.55, 0.85, 0.1818], ["C", 0.85, 0.95, 0.1818], ["C", 0.75, 0.25, 0.1818], ["C", 0.05, 0.35, 0.1818], ["C", 0.95, 0.65, 0.1818], ["C", 0.25, 0.75, 0.1818], ["Si", 0.0, 0.0, 0.1455], ["Si", 0.3, 0.1, 0.1455], ["Si", 0.2, 0.4, 0.1455], ["Si", 0.5, 0.5, 0.1455], ["Si", 0.4, 0.8, 0.1455], ["Si", 0.7, 0.9, 0.1455], ["Si", 0.6, 0.2, 0.1455], ["Si", 0.9, 0.3, 0.1455], ["Si", 0.8, 0.6, 0.1455], ["Si", 0.1, 0.7, 0.1455], ["C", 0.25, 0.25, 0.1091], ["C", 0.35, 0.95, 0.1091], ["C", 0.45, 0.65, 0.1091], ["C", 0.55, 0.35, 0.1091], ["C", 0.65, 0.05, 0.1091], ["C", 0.75, 0.75, 0.1091], ["C", 0.85, 0.45, 0.1091], ["C", 0.95, 0.15, 0.1091], ["C", 0.05, 0.85, 0.1091], ["C", 0.15, 0.55, 0.1091], ["Si", 0.1037, 0.2012, 0.071], ["Si", 0.2004, 0.9011, 0.0745], ["Si", 0.2994, 0.5991, 0.0737], ["Si", 0.3992, 0.3029, 0.0702], ["Si", 0.4985, 0.0029, 0.0739], ["Si", 0.6018, 0.6962, 0.0743], ["Si", 0.7014, 0.3992, 0.0707], ["Si", 0.8014, 0.0999, 0.0744], ["Si", 0.8996, 0.7963, 0.0743], ["Si", 0.9984, 0.4974, 0.0702], ["C", 0.1548, 0.0469, 0.0368], ["C", 0.449, 0.1514, 0.0319], ["C", 0.3508, 0.4568, 0.0337], ["C", 0.6527, 0.5516, 0.0328], ["C", 0.5499, 0.8485, 0.0419], ["C", 0.8527, 0.9486, 0.0406], ["C", 0.7542, 0.2441, 0.0348], ["C", 0.0554, 0.3482, 0.0305], ["C", 0.9429, 0.6502, 0.0348], ["C", 0.2467, 0.7505, 0.0402], ["Si", 0.0039, 0.9877, 0.0044], ["Si", 0.3, 0.0751, 0.9962], ["Si", 0.1997, 0.4317, 0.9937], ["Si", 0.4952, 0.5263, 0.9981], ["Si", 0.3997, 0.7985, 0.0082], ["Si", 0.7009, 0.8957, 0.0099], ["Si", 0.6119, 0.1792, 0.9998], ["Si", 0.9115, 0.2685, 0.9963], ["Si", 0.7919, 0.6248, 0.9939], ["Si", 0.0965, 0.7106, 0.0041], ["O", 0.0449, 0.5143, 0.871], ["O", 0.2182, 0.7841, 0.8663], ["O", 0.5357, 0.4558, 0.95], ["Al", 0.1105, 0.7623, 0.6113], ["Y", 0.5447, 0.9793, 0.5337], ["Y", 0.4121, 0.3153, 0.5281], ["O", 0.6967, 0.7415, 0.5657], ["O", 0.9934, 0.8838, 0.5779], ["Al", 0.3397, 0.1124, 0.8967], ["Al", 0.7056, 0.0043, 0.6496], ["Y", 0.4801, 0.146, 0.7181], ["O", 0.1962, 0.6026, 0.6444], ["O", 0.3661, 0.8961, 0.4986], ["O", 0.8077, 0.1351, 0.6234], ["O", 0.3536, 0.443, 0.4604], ["O", 0.3609, 0.9281, 0.979], ["O", 0.472, 0.985, 0.8972], ["O", 0.2244, 0.7368, 0.4614], ["O", 0.2627, 0.1412, 0.7565], ["Al", 0.77, 0.7214, 0.6955], ["Al", 0.0493, 0.4543, 0.8142], ["O", 0.8514, 0.5597, 0.6863], ["O", 0.6541, 0.5481, 0.4598], ["Al", 0.4429, 0.7825, 0.7524], ["Al", 0.7928, 0.9412, 0.8443], ["Al", 0.3313, 0.5964, 0.573], ["O", 0.2862, 0.1758, 0.489], ["O", 0.4441, 0.6726, 0.9766], ["O", 0.7106, 0.4466, 0.5937], ["O", 0.7849, 0.8385, 0.6479], ["O", 0.7883, 0.5694, 0.9424], ["O", 0.8693, 0.8235, 0.7337], ["Al", 0.6119, 0.5832, 0.575], ["Al", 0.1163, 0.918, 0.8462], ["Al", 0.2563, 0.5645, 0.6993], ["O", 0.5741, 0.205, 0.5707], ["O", 0.7782, 0.2573, 0.461], ["O", 0.6173, 0.2308, 0.9473], ["Al", 0.4637, 0.4242, 0.6466], ["Al", 0.6161, 0.0668, 0.9181], ["O", 0.1182, 0.1708, 0.5799], ["O", 0.5736, 0.2792, 0.6549], ["O", 0.3643, 0.0601, 0.5679], ["O", 0.1155, 0.0288, 0.462], ["O", 0.3637, 0.5586, 0.8802], ["Y", 0.8361, 0.6203, 0.8667], ["O", 0.9069, 0.5498, 0.7924], ["O", 0.3925, 0.883, 0.8001], ["O", 0.5791, 0.8551, 0.4654], ["Al", 0.7112, 0.4005, 0.9296], ["O", 0.7461, 0.778, 0.9766], ["O", 0.2184, 0.4617, 0.5568], ["O", 0.8646, 0.3415, 0.9524], ["O", 0.7005, 0.058, 0.7053], ["Y", 0.6589, 0.2433, 0.8256], ["O", 0.9655, 0.6485, 0.6118], ["Al", 0.3968, 0.4105, 0.9108], ["O", 0.498, 0.1449, 0.7938], ["O", 0.737, 0.0817, 0.8777], ["O", 0.1336, 0.8903, 0.6532], ["Y", 0.0687, 0.7274, 0.7589], ["Y", 0.1836, 0.9876, 0.5369], ["O", 0.0242, 0.2918, 0.7896], ["O", 0.047, 0.3571, 0.6403], ["Al", 0.0149, 0.531, 0.6553], ["O", 0.6058, 0.6742, 0.7142], ["O", 0.6507, 0.0204, 0.977], ["O", 0.9688, 0.119, 0.7207], ["Y", 0.8787, 0.3964, 0.7359], ["Y", 0.4629, 0.7631, 0.8558], ["O", 0.4113, 0.4636, 0.7039], ["O", 0.2336, 0.064, 0.8514], ["O", 0.6883, 0.7927, 0.8535], ["O", 0.468, 0.9233, 0.7168], ["Al", 0.6969, 0.2756, 0.6075], ["O", 0.1813, 0.5746, 0.8029], ["O", 0.5462, 0.1625, 0.4834], ["O", 0.0552, 0.3514, 0.4597], ["O", 0.4857, 0.6358, 0.7878], ["O", 0.9489, 0.8597, 0.8587], ["O", 0.9431, 0.6475, 0.4599], ["O", 0.2655, 0.3787, 0.9485], ["O", 0.6596, 0.3862, 0.7586], ["Al", 0.8494, 0.7777, 0.5939], ["O", 0.3367, 0.1005, 0.6614], ["O", 0.2561, 0.1288, 0.9479], ["O", 0.9558, 0.1177, 0.9755], ["O", 0.8465, 0.9481, 0.4602], ["Al", 0.1678, 0.3378, 0.596], ["O", 0.0885, 0.9517, 0.7876], ["Y", 0.3598, 0.8776, 0.6564], ["Al", 0.8328, 0.0036, 0.7404], ["Al", 0.0878, 0.1299, 0.7657], ["O", 0.1385, 0.5796, 0.9745], ["O", 0.7108, 0.4222, 0.8713], ["Al", 0.2, 0.6075, 0.8618], ["O", 0.3517, 0.3219, 0.6118], ["O", 0.4701, 0.5862, 0.6187], ["O", 0.0502, 0.8496, 0.9765], ["O", 0.2871, 0.7252, 0.7234], ["O", 0.7927, 0.0463, 0.7956], ["O", 0.0875, 0.5221, 0.7161], ["O", 0.475, 0.545, 0.5374], ["Al", 0.4408, 0.1474, 0.614], ["Al", 0.5507, 0.5284, 0.7455], ["O", 0.2627, 0.7659, 0.5783], ["Y", 0.0335, 0.0938, 0.6413], ["Al", 0.3439, 0.0564, 0.8011], ["O", 0.4345, 0.2607, 0.8812], ["O", 0.5503, 0.9856, 0.622]]}, "definitions": "The barrier for holes is the channel's valence edge less the insulator's, and that for electrons is the insulator's conduction edge less the channel's. By our own rule, the glass's valence edge passes over one filled level for every 20 anions, which in oxides usually puts it 0.2 to 0.7 eV under the highest, and with nitrogen can put it further. Its conduction edge passes over up to as many empty levels that are spread over fewer than ten atoms.", "run_times": ["r²SCAN and HSE06 on the channel's crystal in our DFT code (8 atoms): 9 s on 16 vCPUs (AMD EPYC).", "melt, quench and vibrations of the glass with PET-MAD, 6 runs (115 atoms): 1,015 to 2,264 s each on 4 vCPUs (AMD EPYC, Intel Xeon).", "r²SCAN relaxation of the glass in our DFT code, 6 runs (115 atoms): 102 to 998 s each on 16 vCPUs (AMD EPYC, Intel Xeon).", "levels of the glass in our DFT code, once with HSE06 and twice with dielectric-dependent PBE0, 6 runs (115 atoms): 194 to 282 s each on 16 vCPUs (AMD EPYC, Intel Xeon).", "melt and quench of the insulator on the channel with PET-MAD, 10 runs (240 atoms): 453 to 1,575 s each on 16 vCPUs (AMD EPYC, Intel Xeon).", "r²SCAN relaxation of the stack in our DFT code, 10 runs (240 atoms): 89 to 199 s each on 16 vCPUs (Intel Xeon)."]}